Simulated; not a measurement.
{"formula": "BaSrTi2O6", "space_group": "I4mm", "property": "effective masses", "method": {"name": "r²SCAN without spin–orbit coupling or phonons, as the bare bands' conductivity masses, averaged over each edge's carriers at 300 K", "program": "The DFT code and BoltzTraP2 26.3.1", "known_error": "In our tests against HSE06 with spin–orbit coupling, r²SCAN's mean masses were 8% off for the electrons of 12 semiconductors and 13% off for the holes of nine, which were mostly too light."}, "notes": ["A carrier's mass is the harmonic mean over directions.", "The distance to the next band is the least at one k-point, among the states within 0.1 eV of the edge.", "The remaining notes are on the crystal's structure and ground state.", "The gap in r²SCAN is typically 20 to 30% too narrow, by our tests."], "structure": {"cell": {"a": 5.574, "c": 8.021}, "sites": [["Ba", "2a", 0, 0, 0], ["Sr", "2a", 0, 0, 0.4944], ["Ti", "4b", 0, 0.5, 0.2428], ["O", "4b", 0, 0.5, 0.0125], ["O", "8c", 0.2489, 0.2489, 0.2593]], "relaxed_in": "r²SCAN", "starting_structure": "an ordered model of a disordered alloy, made by putting other elements into a structure from the Materials Project or the Crystallography Open Database and relaxing it with the learned potential PET-OMat"}, "values": {"electron_mass_mₑ": 0.69, "electron_masses_by_direction_mₑ": {"in the ab plane": 0.47, "along c": 10}, "electron_density_of_states_mass_mₑ": 1.2, "effective_density_of_conduction_states_at_300_K_per_cm3": 3.4e+19, "conduction_bottom_at": "Γ", "distance_to_the_next_conduction_band_eV": 0.24, "hole_mass_mₑ": 1.5, "hole_masses_by_direction_mₑ": {"in the ab plane": 1.0, "along c": 40}, "hole_density_of_states_mass_mₑ": 2.8, "effective_density_of_valence_states_at_300_K_per_cm3": 1.2e+20, "valence_top_at": "Γ", "distance_to_the_next_valence_band_eV": 0.1}, "ground_state": {"method": "r²SCAN", "program": "dft", "energy_above_hull_meV_per_atom": 10, "magnetic_order": "none"}, "run_times": {"this_property": ["r²SCAN single point with band energies, 2 runs (10 atoms, 75 k-points): 7 s (bands at 50 k-points) and 8 s (bands at 46 k-points) on 4 vCPUs (AMD EPYC).", "r²SCAN single point with band energies, 4 runs (10 atoms, 75 k-points): from 7 s (bands at 207 k-points) to 14 s (bands at 320 k-points) on 16 vCPUs (AMD EPYC), summing to 46 s.", "BoltzTraP2, band interpolation and Boltzmann transport (10 atoms, 8 bands, 504 irreducible k-points): 25 s on 4 vCPUs (AMD EPYC).", "Together these used 15 vCPU-minutes."]}}